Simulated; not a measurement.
{"series": "Si on Ga in GaP", "what_changes": "the dopant's concentration, and with it the shape of its ordered array", "about": "These values are gathered from the members' own records, and the series may have further members that aren't given here. A pair of members is compared in the methods that have both. The methods disagree on it if two put it in opposite orders, each by more than any stated margin, and it's otherwise too close to tell if one is within that margin. Signs are counted likewise. A percentage is null where the mean size is within the margin. Agreement between methods doesn't show that they're right.", "quantities": [{"quantity": "free electrons for each dopant, with holes negative", "methods_and_checks": ["Plane-wave PAW calculations in VASP 6.6.1 (our patched build) of ordered supercells with the undoped lattice, on r²SCAN's structures (with rVV10 in a layered host), with no spin–orbit coupling. Our own script unfolds their bands onto the host's."], "members": [{"member": "1.56% of the Ga sites (3.9×10²⁰ cm⁻³)", "r²SCAN": 1.0, "TASK": 1.0, "LAK": 1.0}, {"member": "3.12% of the Ga sites (7.7×10²⁰ cm⁻³)", "HSE06": 1.0, "r²SCAN": 1.0, "TASK": 1.0, "LAK": 1.0}, {"member": "6.25% of the Ga sites (1.5×10²¹ cm⁻³)", "HSE06": 1.0, "r²SCAN": 1.0, "TASK": 1.0, "LAK": 1.0}], "agreement": {"margin": 0.15, "all methods": {"on_each_member's_sign": {"agree": 3, "disagree": 0}, "on_each_pair's_order": {"agree": 0, "disagree": 0, "too_close_to_tell": 3}}, "TASK against r²SCAN": {"on_each_member's_sign": {"agree": 3, "disagree": 0}, "on_each_pair's_order": {"agree": 0, "disagree": 0, "too_close_to_tell": 3}, "mean_difference": 0.0, "mean_absolute_difference_as_percent_of_the_mean_size": 0.0, "mean_absolute_difference_in_changes_between_members_as_percent_of_their_mean_size": null}, "LAK against r²SCAN": {"on_each_member's_sign": {"agree": 3, "disagree": 0}, "on_each_pair's_order": {"agree": 0, "disagree": 0, "too_close_to_tell": 3}, "mean_difference": 0.0, "mean_absolute_difference_as_percent_of_the_mean_size": 0.0, "mean_absolute_difference_in_changes_between_members_as_percent_of_their_mean_size": null}, "HSE06 against r²SCAN": {"on_each_member's_sign": {"agree": 2, "disagree": 0}, "on_each_pair's_order": {"agree": 0, "disagree": 0, "too_close_to_tell": 1}, "mean_difference": 0.0, "mean_absolute_difference_as_percent_of_the_mean_size": 0.0, "mean_absolute_difference_in_changes_between_members_as_percent_of_their_mean_size": null}}}, {"quantity": "the change in the gap between the host's band edges, at the undoped lattice, in eV", "methods_and_checks": ["Plane-wave PAW calculations in VASP 6.6.1 (our patched build) of ordered supercells with the undoped lattice, on r²SCAN's structures (with rVV10 in a layered host), with no spin–orbit coupling. Our own script unfolds their bands onto the host's. None of these functionals has the carriers' dynamical screening, which narrows a real doped crystal's gap, and only the hybrid has part of their exchange. The gap's narrowing by carriers missed our check: for Si in β-Ga₂O₃ and Zn in GaAs, HSE06 gave only about 12% of that inferred from measurements, and the meta-GGAs about 5%. For 11 isovalent dopants in tetrahedral hosts and In₂O₃, HSE06's change of gap, with the lattice free, always had the measured sign, and a median error of 0.02 eV, or 18% (15 to 34% in the meta-GGAs). It missed our check on the differences between one host's dopants. The array's shape matters. For 147 dopants in two shapes of cell, scaled to one concentration, r²SCAN's change of gap differed by a median of 0.012 eV (28% of it), and for one in ten by over 0.04 eV, or more than its own size. The edges are the host's own, at Γ and at 0.86 of the way from Γ to X, and each is the mean of any states that the dopant splits, at one k-point of the cell. Its own states, a split-off one or another valley may lie further into the gap."], "members": [{"member": "1.56% of the Ga sites (3.9×10²⁰ cm⁻³)", "r²SCAN": -0.043, "TASK": -0.063, "LAK": -0.049}, {"member": "3.12% of the Ga sites (7.7×10²⁰ cm⁻³)", "HSE06": -0.063, "r²SCAN": -0.053, "TASK": -0.082, "LAK": -0.058}, {"member": "6.25% of the Ga sites (1.5×10²¹ cm⁻³)", "HSE06": -0.083, "r²SCAN": -0.045, "TASK": -0.085, "LAK": -0.047}], "agreement": {"margin": 0.01, "all methods": {"on_each_member's_sign": {"agree": 3, "disagree": 0}, "on_each_pair's_order": {"agree": 0, "disagree": 1, "too_close_to_tell": 2}}, "TASK against r²SCAN": {"on_each_member's_sign": {"agree": 3, "disagree": 0}, "on_each_pair's_order": {"agree": 0, "disagree": 0, "too_close_to_tell": 3}, "mean_difference": -0.0297, "mean_absolute_difference_as_percent_of_the_mean_size": 63.1, "mean_absolute_difference_in_changes_between_members_as_percent_of_their_mean_size": null}, "LAK against r²SCAN": {"on_each_member's_sign": {"agree": 3, "disagree": 0}, "on_each_pair's_order": {"agree": 0, "disagree": 0, "too_close_to_tell": 3}, "mean_difference": -0.00433, "mean_absolute_difference_as_percent_of_the_mean_size": 9.2, "mean_absolute_difference_in_changes_between_members_as_percent_of_their_mean_size": null}, "HSE06 against r²SCAN": {"on_each_member's_sign": {"agree": 2, "disagree": 0}, "on_each_pair's_order": {"agree": 0, "disagree": 0, "too_close_to_tell": 1}, "mean_difference": -0.024, "mean_absolute_difference_as_percent_of_the_mean_size": 49.0, "mean_absolute_difference_in_changes_between_members_as_percent_of_their_mean_size": null}}}, {"quantity": "the Fermi level's depth into the conduction band, in eV", "methods_and_checks": ["Plane-wave PAW calculations in VASP 6.6.1 (our patched build) of ordered supercells with the undoped lattice, on r²SCAN's structures (with rVV10 in a layered host), with no spin–orbit coupling. Our own script unfolds their bands onto the host's. The rise of the absorption edge, or of the Fermi level over the valence edge, missed our check: for 10 donors in oxides and GaN, HSE06's was always above the measured one, by a median of 0.24 eV, or 82%, and the meta-GGAs' by 0.23 to 0.29 eV. It had the right order in 39 of the 41 pairs of one lab's samples that differ by over 0.05 eV. Between two shapes of cell, for 120 donors and acceptors in r²SCAN, the dopant's effect on the Fermi level differed by a median of 0.006 eV (2% of its depth), and for one in ten by over 0.04 eV (9%). Its effect on the mass differed by under 4% of the mass for nine in ten."], "members": [{"member": "1.56% of the Ga sites (3.9×10²⁰ cm⁻³)", "r²SCAN": 0.131, "TASK": 0.136, "LAK": 0.126}, {"member": "3.12% of the Ga sites (7.7×10²⁰ cm⁻³)", "HSE06": 0.224, "r²SCAN": 0.208, "TASK": 0.216, "LAK": 0.202}, {"member": "6.25% of the Ga sites (1.5×10²¹ cm⁻³)", "HSE06": 0.322, "r²SCAN": 0.288, "TASK": 0.297, "LAK": 0.276}], "agreement": {"margin": 0.03, "all methods": {"on_each_member's_sign": {"agree": 3, "disagree": 0}, "on_each_pair's_order": {"agree": 3, "disagree": 0}}, "TASK against r²SCAN": {"on_each_member's_sign": {"agree": 3, "disagree": 0}, "on_each_pair's_order": {"agree": 3, "disagree": 0}, "mean_difference": 0.00733, "mean_absolute_difference_as_percent_of_the_mean_size": 3.5, "mean_absolute_difference_in_changes_between_members_as_percent_of_their_mean_size": 2.5}, "LAK against r²SCAN": {"on_each_member's_sign": {"agree": 3, "disagree": 0}, "on_each_pair's_order": {"agree": 3, "disagree": 0}, "mean_difference": -0.00767, "mean_absolute_difference_as_percent_of_the_mean_size": 3.7, "mean_absolute_difference_in_changes_between_members_as_percent_of_their_mean_size": 4.5}, "HSE06 against r²SCAN": {"on_each_member's_sign": {"agree": 2, "disagree": 0}, "on_each_pair's_order": {"agree": 1, "disagree": 0}, "mean_difference": 0.025, "mean_absolute_difference_as_percent_of_the_mean_size": 10.1, "mean_absolute_difference_in_changes_between_members_as_percent_of_their_mean_size": 22.5}}}, {"quantity": "the electrons' optical mass, in free electron masses", "methods_and_checks": ["Plane-wave PAW calculations in VASP 6.6.1 (our patched build) of ordered supercells with the undoped lattice, on r²SCAN's structures (with rVV10 in a layered host), with no spin–orbit coupling. Our own script unfolds their bands onto the host's. The masses missed our check against measured plasma energies: for 10 pairs of host and dopant, HSE06's median error was 32%, and the meta-GGAs' 19 to 34%. In HSE06, Mo in In₂O₃ got no mass, and counts as a miss. P in Ge was within 1%, Sn in In₂O₃ about 10% too light, C in GaAs 45% too heavy, and Nb in SrTiO₃ 65% too light. Two labs' masses for Al in ZnO themselves differ by a factor of 1.8. Between two shapes of cell, for 120 donors and acceptors in r²SCAN, the dopant's effect on the Fermi level differed by a median of 0.006 eV (2% of its depth), and for one in ten by over 0.04 eV (9%). Its effect on the mass differed by under 4% of the mass for nine in ten."], "members": [{"member": "1.56% of the Ga sites (3.9×10²⁰ cm⁻³)", "r²SCAN": 0.412, "TASK": 0.378, "LAK": 0.422}, {"member": "3.12% of the Ga sites (7.7×10²⁰ cm⁻³)", "HSE06": 0.435, "r²SCAN": 0.438, "TASK": 0.423, "LAK": 0.468}, {"member": "6.25% of the Ga sites (1.5×10²¹ cm⁻³)", "HSE06": 0.41, "r²SCAN": 0.405, "TASK": 0.399, "LAK": 0.437}], "agreement": {"margin": 0.03, "all methods": {"on_each_member's_sign": {"agree": 3, "disagree": 0}, "on_each_pair's_order": {"agree": 0, "disagree": 0, "too_close_to_tell": 3}}, "TASK against r²SCAN": {"on_each_member's_sign": {"agree": 3, "disagree": 0}, "on_each_pair's_order": {"agree": 0, "disagree": 0, "too_close_to_tell": 3}, "mean_difference": -0.0183, "mean_absolute_difference_as_percent_of_the_mean_size": 4.4, "mean_absolute_difference_in_changes_between_members_as_percent_of_their_mean_size": null}, "LAK against r²SCAN": {"on_each_member's_sign": {"agree": 3, "disagree": 0}, "on_each_pair's_order": {"agree": 1, "disagree": 0, "too_close_to_tell": 2}, "mean_difference": 0.024, "mean_absolute_difference_as_percent_of_the_mean_size": 5.7, "mean_absolute_difference_in_changes_between_members_as_percent_of_their_mean_size": null}, "HSE06 against r²SCAN": {"on_each_member's_sign": {"agree": 2, "disagree": 0}, "on_each_pair's_order": {"agree": 0, "disagree": 0, "too_close_to_tell": 1}, "mean_difference": 0.001, "mean_absolute_difference_as_percent_of_the_mean_size": 0.9, "mean_absolute_difference_in_changes_between_members_as_percent_of_their_mean_size": 24.2}}}, {"quantity": "the electrons' optical mass over that of the undoped host's rigid bands with as many, less one, in %", "methods_and_checks": ["Plane-wave PAW calculations in VASP 6.6.1 (our patched build) of ordered supercells with the undoped lattice, on r²SCAN's structures (with rVV10 in a layered host), with no spin–orbit coupling. Our own script unfolds their bands onto the host's. Between two shapes of cell, for 120 donors and acceptors in r²SCAN, the dopant's effect on the Fermi level differed by a median of 0.006 eV (2% of its depth), and for one in ten by over 0.04 eV (9%). Its effect on the mass differed by under 4% of the mass for nine in ten."], "members": [{"member": "1.56% of the Ga sites (3.9×10²⁰ cm⁻³)", "r²SCAN": 5.0, "TASK": 7.0, "LAK": 6.0}, {"member": "3.12% of the Ga sites (7.7×10²⁰ cm⁻³)", "HSE06": 4.0, "r²SCAN": 5.0, "TASK": 6.0, "LAK": 6.0}, {"member": "6.25% of the Ga sites (1.5×10²¹ cm⁻³)", "HSE06": 0.0, "r²SCAN": 1.0, "TASK": 1.0, "LAK": 2.0}], "agreement": {"margin": 8.0, "all methods": {"on_each_member's_sign": {"agree": 0, "disagree": 0, "too_close_to_tell": 3}, "on_each_pair's_order": {"agree": 0, "disagree": 0, "too_close_to_tell": 3}}, "TASK against r²SCAN": {"on_each_member's_sign": {"agree": 0, "disagree": 0, "too_close_to_tell": 3}, "on_each_pair's_order": {"agree": 0, "disagree": 0, "too_close_to_tell": 3}, "mean_difference": 1.0, "mean_absolute_difference_as_percent_of_the_mean_size": null, "mean_absolute_difference_in_changes_between_members_as_percent_of_their_mean_size": null}, "LAK against r²SCAN": {"on_each_member's_sign": {"agree": 0, "disagree": 0, "too_close_to_tell": 3}, "on_each_pair's_order": {"agree": 0, "disagree": 0, "too_close_to_tell": 3}, "mean_difference": 1.0, "mean_absolute_difference_as_percent_of_the_mean_size": null, "mean_absolute_difference_in_changes_between_members_as_percent_of_their_mean_size": null}, "HSE06 against r²SCAN": {"on_each_member's_sign": {"agree": 0, "disagree": 0, "too_close_to_tell": 2}, "on_each_pair's_order": {"agree": 0, "disagree": 0, "too_close_to_tell": 1}, "mean_difference": -1.0, "mean_absolute_difference_as_percent_of_the_mean_size": null, "mean_absolute_difference_in_changes_between_members_as_percent_of_their_mean_size": null}}}, {"quantity": "the change in the gap once the lattice is free, in eV", "methods_and_checks": ["Plane-wave PAW calculations in VASP 6.6.1 (our patched build) of ordered supercells with the undoped lattice, on r²SCAN's structures (with rVV10 in a layered host), with no spin–orbit coupling. Our own script unfolds their bands onto the host's. None of these functionals has the carriers' dynamical screening, which narrows a real doped crystal's gap, and only the hybrid has part of their exchange. The gap's narrowing by carriers missed our check: for Si in β-Ga₂O₃ and Zn in GaAs, HSE06 gave only about 12% of that inferred from measurements, and the meta-GGAs about 5%. For 11 isovalent dopants in tetrahedral hosts and In₂O₃, HSE06's change of gap, with the lattice free, always had the measured sign, and a median error of 0.02 eV, or 18% (15 to 34% in the meta-GGAs). It missed our check on the differences between one host's dopants. The array's shape matters. For 147 dopants in two shapes of cell, scaled to one concentration, r²SCAN's change of gap differed by a median of 0.012 eV (28% of it), and for one in ten by over 0.04 eV, or more than its own size. The edges are the host's own, at Γ and at 0.86 of the way from Γ to X, and each is the mean of any states that the dopant splits, at one k-point of the cell. Its own states, a split-off one or another valley may lie further into the gap. To that is added the undoped host's change of gap, in r²SCAN, under the strain that would free the doped cell."], "members": [{"member": "3.12% of the Ga sites (7.7×10²⁰ cm⁻³)", "HSE06": -0.069, "r²SCAN": -0.06, "TASK": -0.089, "LAK": -0.064}, {"member": "6.25% of the Ga sites (1.5×10²¹ cm⁻³)", "HSE06": -0.095, "r²SCAN": -0.057, "TASK": -0.097, "LAK": -0.06}], "agreement": {"margin": 0.01, "all methods": {"on_each_member's_sign": {"agree": 2, "disagree": 0}, "on_each_pair's_order": {"agree": 0, "disagree": 0, "too_close_to_tell": 1}}, "r²SCAN against HSE06": {"on_each_member's_sign": {"agree": 2, "disagree": 0}, "on_each_pair's_order": {"agree": 0, "disagree": 0, "too_close_to_tell": 1}, "mean_difference": 0.0235, "mean_absolute_difference_as_percent_of_the_mean_size": 28.7, "mean_absolute_difference_in_changes_between_members_as_percent_of_their_mean_size": 111.5}, "TASK against HSE06": {"on_each_member's_sign": {"agree": 2, "disagree": 0}, "on_each_pair's_order": {"agree": 0, "disagree": 0, "too_close_to_tell": 1}, "mean_difference": -0.011, "mean_absolute_difference_as_percent_of_the_mean_size": 13.4, "mean_absolute_difference_in_changes_between_members_as_percent_of_their_mean_size": 69.2}, "LAK against HSE06": {"on_each_member's_sign": {"agree": 2, "disagree": 0}, "on_each_pair's_order": {"agree": 0, "disagree": 0, "too_close_to_tell": 1}, "mean_difference": 0.02, "mean_absolute_difference_as_percent_of_the_mean_size": 24.4, "mean_absolute_difference_in_changes_between_members_as_percent_of_their_mean_size": 115.4}}}, {"quantity": "the lattice's mean linear strain over the dopants' density, in Å³", "methods_and_checks": ["r²SCAN in VASP 6.6.1 (our patched build): the stress of an ordered supercell, relaxed at the undoped lattice, over the host's stiffness. Against measured lattices, for 17 dopants in Si, Ge, diamond, GaAs, GaSb and two oxides, the median error in the strain over the dopants' density was 0.25 Å³, or 9%, with every sign right, which passed our check. In those oxides, Nb's in SrTiO₃ was 1% too large, and Sn's in In₂O₃ 37% too small. It has no layered host. "], "members": [{"member": "3.12% of the Ga sites (7.7×10²⁰ cm⁻³)", "r²SCAN": -1.66}, {"member": "6.25% of the Ga sites (1.5×10²¹ cm⁻³)", "r²SCAN": -1.56}]}]}